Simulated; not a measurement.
{"subject": "A step of wet etching: the Si–C bond of SiF₃–CH₃, attacked in water by NH₂O⁻, with 3 further water molecules", "context": "The cluster is a free molecule that stands for one site of a low-k organosilicate, with no lattice to hold it. The etchant is met in alkalis with hydroxylamine. Clusters and etchants are crossed systematically, so this needn't be a workable etch, and one step's rate isn't a film's etch rate.", "cluster_smiles": "F[Si:1](F)(F)[CH3:2]", "etchant_smiles": "[O-:3]N", "numbered_atoms": "1 is the centre, 2 leaves it, and 3 or an atom like it attacks. Protons on N, O, S and halogens are free to move, so the names are of the starting forms.", "total_charge": -1, "method": {"search": "A learned potential (OrbMol-v2), with a correction for the solvent that we fitted to DFT, searched at random for the complexes, intermediates and saddles, with protons passing directly or by way of the other molecules. It kept only paths on which the named etchant breaks the named bond, though a water may bind the centre too, and which leave the cluster's other bonds whole. So an attack by another of the molecules, on another bond or on a capping group may be faster. Most of that search ran on a quicker network that we taught to copy the potential, which then refined the lowest. All structures are closed shells, so no path by way of radicals, or of the solid's own electrons and holes, was searched.", "structures_and_vibrations": "B3LYP-D4 in PySCF, in a C-PCM continuum of water with SMD's radii (but at least 2 Å for metals), then converged the lowest candidates, followed each saddle downhill to both its ends by relaxations in short steps, and gave the vibrations, by differences of its forces. Its basis is def2-SVP on H to F, and def2-TZVP on heavier atoms without the main groups' f functions, with diffuse functions on N, chalcogens and halogens. Every structure, vibration and energy here is from DFT or beyond. ", "energies": "Final energies are single points by PySCF, in the def2-TZVPD basis with density fitting, in SMD's continuum of water at 25 °C, with SMD18's radii for Br and I and at least 2 Å for each metal. Elements past Kr have def2's scalar-relativistic core potentials, and there is no other relativity, no spin–orbit coupling and no counterpoise correction. The second continuum is C-PCM, with 1.2 times the van der Waals radii (1.32 Å for H, and at least 2.4 Å for metals) and no surface tensions. The values in a vacuum are on the same structures. There most ions with two or more negative charges don't bind their last electrons, which only the basis holds in. CCSD(T) is a composite estimate of its basis limit in a vacuum, with ωB97M-V's solvation energy added: Hartree–Fock in quadruple zeta, MP2's correlation extrapolated from triple and quadruple zeta (both by PySCF), and Psi4's DLPNO-CCSD(T) less its local MP2 in triple zeta, with its normal cut-offs, but for a tight one on pairs and looser ones on triples. The bases are jun-cc-pV(n+d)Z for H, B to F and Al to Cl, cc-pwCVnZ for the d block, and aug-cc-pwCVnZ less its highest diffuse shell for the heavier p block, with core potentials from Cu on. The d block's outer cores and the heavier p block's d shells are correlated, and other cores are frozen. On 14 small reactions of ours, the local approximation was 0.014 eV (0.6% of their mean size) from canonical CCSD(T) on average, and at most 0.04 eV (3%), and bound every complex a little too weakly.", "charges_and_bond_orders": "Charges, Wiberg's bond orders (both in intrinsic atomic orbitals) and frontier levels are ωB97M-V's in SMD. Atoms are numbered by their lines in that point's own structure, and angles are in degrees.", "free_energies": "A free energy adds to each method's energy the zero-point and thermal terms of a rigid rotor and harmonic oscillator, with Grimme's free-rotor entropy for soft modes, at 1 mol/L. Each state is the lowest arrangement that was found for it, with no symmetry number or entropy of conformers, so values are for one bond. Changes of conformer and of hydrogen bonds, the moves of protons away from an intermediate's centre or within the reactants' and products' complexes, and a metal's uptake of water are all taken to be fast.", "barriers_and_rates": "The barrier is the largest rise in free energy along the path, from the separate reactants, their complex, or any intermediate that is reached before that rise's top. B3LYP-D4, with estimated thermal terms, judges which minima off the path are so reached. But where such a minimum seemed deep enough to raise the barrier, and its way in lay within about 30 kJ/mol of that top, ωB97M-V at 25 °C settles it for all methods. Every method's barrier is along the path that is lowest by ωB97M-V, which needn't be its own lowest. Rates are Eyring's, with no tunnelling or recrossing. The continuum is that of pure water at 25 °C at every temperature, which is a rough stand-in for a hot or concentrated bath, and its own entropy is counted in the energy. Bringing molecules together costs a gas's entropy here, so a barrier from the separate reactants probably grows too fast with temperature, by roughly 15 kJ/mol in 100 K, and these rates give no reliable activation energy."}, "known_errors": "These calculations missed their check against measurements, in every method. On 31 measured rates of molecules in water, ωB97M-V's barriers are 13 kJ/mol (17%) off on average, which is over a hundredfold in rate. It orders 49 of 53 clearly different pairs of molecules' rates rightly, but its differences are about as far off as the measured ones are large. Against 19 etch rates of Si, Ge and their compounds, each taken as one site's barrier, it's 27 kJ/mol (30%) off, and orders only 16 of 21 clear pairs rightly, so it doesn't predict selectivities. Its 22 activation energies are 30 kJ/mol (51%) too low on average. No molecule tested an oxidation, fluoride's attack on Si, or any bond of Si or Ge but Si–O, and nothing tested HfO₂, ZrO₂, a low-k film or any III–V compound but AlN. In our own tests, three new searches in place of the one, with an earlier and less thorough way of following them up, moved 102 barriers by 4 kJ/mol (6%) on average, 13 of them by over 10, and by at most 26. Converging and vibrating the structures again in a triple-zeta basis on every atom moved 21 smaller cases' barriers by 1.2 kJ/mol (1.4%) on average, and by at most 4. The forces leave out the grid's response. Adding it, on a finer grid, moved 34 structures' free energies by 0.3 kJ/mol on average (0.4% of a typical barrier), and by at most 3.", "separate_reactants": {"about": "The zero of every level is the cluster alone at 1 mol/L, and the etchant together with its waters at 1 mol/L, each in the continuum. The etchant's waters are arranged as in a further search, for forms with fewer hydrogen bonds, whose softer vibrations lower the free energy. ", "cluster": {"centre": "Si2", "centre's_charge": 2.04, "centre's_neighbours": [{"atoms": "Si2–C1", "group": "CH₃, which leaves", "length_ang": 1.815, "bond_order": 0.85, "charge": -0.97}, {"atoms": "Si2–F3", "group": "F", "length_ang": 1.599, "bond_order": 0.65, "charge": -0.57, "hydrogen_bonds_accepted": 0, "angle_from_the_leaving_atom": 113}, {"atoms": "Si2–F4", "group": "F", "length_ang": 1.599, "bond_order": 0.65, "charge": -0.57, "hydrogen_bonds_accepted": 0, "angle_from_the_leaving_atom": 113}, {"atoms": "Si2–F5", "group": "F", "length_ang": 1.599, "bond_order": 0.65, "charge": -0.57, "hydrogen_bonds_accepted": 0, "angle_from_the_leaving_atom": 113}], "highest_filled_eV": -12.514, "lowest_empty_eV": 0.85}, "etchant_with_its_waters": {"molecules": "H₂NO⁻ + 3 H₂O", "highest_filled_eV": -8.154, "imaginary_modes_counted_as_real_per_cm": ["20i"]}}, "mechanism": "associative: the centre takes a new group, and the bond breaks afterwards", "lowest_path_found": [{"point": "the reactants' complex", "molecules": "SiCH₃F₃ + H₂NO⁻ + 3 H₂O", "free_energy_at_25_C_kJ_per_mol": {"ωB97M-V": 37.8, "PBE0-D3(BJ)": 36.9, "r²SCAN-D4": 34.1, "LC-ωPBE-D3(BJ)": 40.1, "CCSD(T)": 41.1, "ωB97M-V in C-PCM": 47.2}, "energy_without_thermal_terms_by_ωB97M-V_kJ_per_mol": -21.2, "centre": "Si2", "centre's_charge": 2.02, "centre's_neighbours": [{"atoms": "Si2–C5", "group": "CH₃, which leaves", "length_ang": 1.814, "bond_order": 0.85, "charge": -0.96}, {"atoms": "Si2–F1", "group": "F", "length_ang": 1.6, "bond_order": 0.65, "charge": -0.56, "hydrogen_bonds_accepted": 0, "angle_from_the_leaving_atom": 114}, {"atoms": "Si2–F3", "group": "F", "length_ang": 1.601, "bond_order": 0.65, "charge": -0.57, "hydrogen_bonds_accepted": 0, "angle_from_the_leaving_atom": 112}, {"atoms": "Si2–F4", "group": "F", "length_ang": 1.598, "bond_order": 0.66, "charge": -0.57, "hydrogen_bonds_accepted": 0, "angle_from_the_leaving_atom": 114}], "imaginary_modes_counted_as_real_per_cm": ["11i"]}, {"point": "saddle 1", "what": "Between the two ends of its descents, Si2–O9 forms and H19 moves from O9 to N7.", "unstable_mode_per_cm": "41i", "that_mode_mostly_changes": ["Si2–O9"], "free_energy_at_25_C_kJ_per_mol": {"ωB97M-V": 40.5, "PBE0-D3(BJ)": 41.5, "r²SCAN-D4": 37.8, "LC-ωPBE-D3(BJ)": 43.7, "CCSD(T)": 45.4, "ωB97M-V in C-PCM": 50.0}, "energy_without_thermal_terms_by_ωB97M-V_kJ_per_mol": -19.3, "centre": "Si2", "centre's_charge": 2.01, "centre's_neighbours": [{"atoms": "Si2–C5", "group": "CH₃, which leaves", "length_ang": 1.819, "bond_order": 0.85, "charge": -0.96}, {"atoms": "Si2–F1", "group": "F", "length_ang": 1.601, "bond_order": 0.65, "charge": -0.56, "hydrogen_bonds_accepted": 0, "angle_from_the_leaving_atom": 117}, {"atoms": "Si2–F3", "group": "F", "length_ang": 1.61, "bond_order": 0.64, "charge": -0.58, "hydrogen_bonds_accepted": 0, "angle_from_the_leaving_atom": 109}, {"atoms": "Si2–F4", "group": "F", "length_ang": 1.599, "bond_order": 0.65, "charge": -0.57, "hydrogen_bonds_accepted": 0, "angle_from_the_leaving_atom": 116}, {"atoms": "Si2–O9", "group": "OH₂", "length_ang": 2.998, "bond_order": 0.06, "charge": -0.85, "hydrogen_bonds_accepted": 0, "angle_from_the_leaving_atom": 79}], "other_imaginary_modes_counted_as_real_per_cm": ["30i"]}, {"point": "intermediate 1", "what": "an adduct", "molecules": "SiCH₄OF₃⁻ + H₃NO + 2 H₂O", "free_energy_at_25_C_kJ_per_mol": {"ωB97M-V": -50.4, "PBE0-D3(BJ)": -43.2, "r²SCAN-D4": -44.2, "LC-ωPBE-D3(BJ)": -47.1, "CCSD(T)": -45.4, "ωB97M-V in C-PCM": -57.6}, "energy_without_thermal_terms_by_ωB97M-V_kJ_per_mol": -124.3, "centre": "Si2", "centre's_charge": 1.9, "centre's_neighbours": [{"atoms": "Si2–C5", "group": "CH₃, which leaves", "length_ang": 1.867, "bond_order": 0.77, "charge": -0.94}, {"atoms": "Si2–F1", "group": "F", "length_ang": 1.655, "bond_order": 0.59, "charge": -0.61, "hydrogen_bonds_accepted": 0, "angle_from_the_leaving_atom": 119}, {"atoms": "Si2–F3", "group": "F", "length_ang": 1.776, "bond_order": 0.44, "charge": -0.64, "hydrogen_bonds_accepted": 1, "angle_from_the_leaving_atom": 91}, {"atoms": "Si2–F4", "group": "F", "length_ang": 1.745, "bond_order": 0.46, "charge": -0.64, "hydrogen_bonds_accepted": 1, "angle_from_the_leaving_atom": 93}, {"atoms": "Si2–O10", "group": "OH", "length_ang": 1.667, "bond_order": 0.73, "charge": -0.91, "hydrogen_bonds_accepted": 1, "angle_from_the_leaving_atom": 123}]}, {"point": "saddle 2", "what": "Between the two ends of its descents, Si2–O6 forms and H16 moves from O6 to N7.", "unstable_mode_per_cm": "290i", "that_mode_mostly_changes": ["O6–H16", "N7–H16"], "free_energy_at_25_C_kJ_per_mol": {"ωB97M-V": 73.5, "PBE0-D3(BJ)": 88.3, "r²SCAN-D4": 76.8, "LC-ωPBE-D3(BJ)": 79.8, "CCSD(T)": 91.1, "ωB97M-V in C-PCM": 82.0}, "energy_without_thermal_terms_by_ωB97M-V_kJ_per_mol": -3.1, "centre": "Si2", "centre's_charge": 1.81, "centre's_neighbours": [{"atoms": "Si2–C5", "group": "CH₃, which leaves", "length_ang": 1.925, "bond_order": 0.69, "charge": -0.92}, {"atoms": "Si2–F1", "group": "F", "length_ang": 1.735, "bond_order": 0.49, "charge": -0.66, "hydrogen_bonds_accepted": 0, "angle_from_the_leaving_atom": 172}, {"atoms": "Si2–F3", "group": "F", "length_ang": 1.744, "bond_order": 0.47, "charge": -0.67, "hydrogen_bonds_accepted": 0, "angle_from_the_leaving_atom": 92}, {"atoms": "Si2–F4", "group": "F", "length_ang": 1.92, "bond_order": 0.33, "charge": -0.58, "hydrogen_bonds_accepted": 1, "angle_from_the_leaving_atom": 88}, {"atoms": "Si2–O6", "group": "O(N)", "length_ang": 1.823, "bond_order": 0.5, "charge": -0.69, "hydrogen_bonds_accepted": 1, "angle_from_the_leaving_atom": 95}, {"atoms": "Si2–O10", "group": "OH", "length_ang": 1.752, "bond_order": 0.59, "charge": -0.97, "hydrogen_bonds_accepted": 0, "angle_from_the_leaving_atom": 96}], "other_changing_bonds": [{"atoms": "O6–H16", "length_ang": 1.935, "bond_order": 0.04}, {"atoms": "N7–H16", "length_ang": 2.052, "bond_order": 0.03}]}, {"point": "intermediate 2", "what": "an adduct", "molecules": "SiCH₇NO₂F₃⁻ + 2 H₂O", "free_energy_at_25_C_kJ_per_mol": {"ωB97M-V": -15.2, "PBE0-D3(BJ)": -3.3, "r²SCAN-D4": -9.5, "LC-ωPBE-D3(BJ)": -12.0, "CCSD(T)": -3.3, "ωB97M-V in C-PCM": -16.3}, "energy_without_thermal_terms_by_ωB97M-V_kJ_per_mol": -100.1, "centre": "Si2", "centre's_charge": 1.82, "centre's_neighbours": [{"atoms": "Si2–C5", "group": "CH₃, which leaves", "length_ang": 1.917, "bond_order": 0.71, "charge": -0.91}, {"atoms": "Si2–F1", "group": "F", "length_ang": 1.734, "bond_order": 0.48, "charge": -0.67, "hydrogen_bonds_accepted": 0, "angle_from_the_leaving_atom": 93}, {"atoms": "Si2–F3", "group": "F", "length_ang": 1.748, "bond_order": 0.47, "charge": -0.68, "hydrogen_bonds_accepted": 0, "angle_from_the_leaving_atom": 93}, {"atoms": "Si2–F4", "group": "F", "length_ang": 1.777, "bond_order": 0.42, "charge": -0.64, "hydrogen_bonds_accepted": 1, "angle_from_the_leaving_atom": 94}, {"atoms": "Si2–O6", "group": "O(N)", "length_ang": 1.901, "bond_order": 0.44, "charge": -0.66, "hydrogen_bonds_accepted": 0, "angle_from_the_leaving_atom": 87}, {"atoms": "Si2–O10", "group": "OH", "length_ang": 1.78, "bond_order": 0.57, "charge": -0.93, "hydrogen_bonds_accepted": 0, "angle_from_the_leaving_atom": 176}]}, {"point": "saddle 3", "what": "Between the two ends of its descents, Si2–C5 breaks and H14 moves from N7 to C5.", "unstable_mode_per_cm": "1208i", "that_mode_mostly_changes": ["C5–H14", "N7–H14"], "free_energy_at_25_C_kJ_per_mol": {"ωB97M-V": 61.0, "PBE0-D3(BJ)": 63.2, "r²SCAN-D4": 51.0, "LC-ωPBE-D3(BJ)": 62.4, "CCSD(T)": 73.9, "ωB97M-V in C-PCM": 58.3}, "energy_without_thermal_terms_by_ωB97M-V_kJ_per_mol": -14.5, "centre": "Si2", "centre's_charge": 1.89, "centre's_neighbours": [{"atoms": "Si2–C5", "group": "CH₃, which leaves", "length_ang": 2.27, "bond_order": 0.35, "charge": -0.92}, {"atoms": "Si2–F1", "group": "F", "length_ang": 1.688, "bond_order": 0.52, "charge": -0.64, "hydrogen_bonds_accepted": 0, "angle_from_the_leaving_atom": 175}, {"atoms": "Si2–F3", "group": "F", "length_ang": 1.703, "bond_order": 0.51, "charge": -0.65, "hydrogen_bonds_accepted": 0, "angle_from_the_leaving_atom": 84}, {"atoms": "Si2–F4", "group": "F", "length_ang": 1.706, "bond_order": 0.51, "charge": -0.65, "hydrogen_bonds_accepted": 0, "angle_from_the_leaving_atom": 89}, {"atoms": "Si2–O6", "group": "O(N)", "length_ang": 1.823, "bond_order": 0.5, "charge": -0.61, "hydrogen_bonds_accepted": 1, "angle_from_the_leaving_atom": 91}, {"atoms": "Si2–O8", "group": "OH", "length_ang": 1.743, "bond_order": 0.58, "charge": -0.91, "hydrogen_bonds_accepted": 1, "angle_from_the_leaving_atom": 89}], "other_changing_bonds": [{"atoms": "C5–H14", "length_ang": 1.389, "bond_order": 0.39}, {"atoms": "N7–H14", "length_ang": 1.265, "bond_order": 0.44}]}, {"point": "the products' complex", "molecules": "SiH₃NO₂F₃⁻ + CH₄ + 2 H₂O", "free_energy_at_25_C_kJ_per_mol": {"ωB97M-V": -138.5, "PBE0-D3(BJ)": -123.7, "r²SCAN-D4": -135.4, "LC-ωPBE-D3(BJ)": -132.1, "CCSD(T)": -137.2, "ωB97M-V in C-PCM": -141.4}, "energy_without_thermal_terms_by_ωB97M-V_kJ_per_mol": -207.9, "centre": "Si2", "centre's_charge": 1.99, "centre's_neighbours": [{"atoms": "Si2–C5", "group": "CH₄, which leaves", "length_ang": 4.09, "bond_order": 0, "charge": -0.67}, {"atoms": "Si2–F1", "group": "F", "length_ang": 1.692, "bond_order": 0.51, "charge": -0.65, "hydrogen_bonds_accepted": 0}, {"atoms": "Si2–F3", "group": "F", "length_ang": 1.702, "bond_order": 0.5, "charge": -0.65, "hydrogen_bonds_accepted": 0}, {"atoms": "Si2–F4", "group": "F", "length_ang": 1.644, "bond_order": 0.58, "charge": -0.61, "hydrogen_bonds_accepted": 0}, {"atoms": "Si2–O6", "group": "O(N)", "length_ang": 1.698, "bond_order": 0.64, "charge": -0.63, "hydrogen_bonds_accepted": 1}, {"atoms": "Si2–O10", "group": "OH", "length_ang": 1.666, "bond_order": 0.72, "charge": -0.92, "hydrogen_bonds_accepted": 0}], "imaginary_modes_counted_as_real_per_cm": ["9i"]}], "barrier": {"at_25_C_kJ_per_mol": {"ωB97M-V": 123.8, "PBE0-D3(BJ)": 131.6, "r²SCAN-D4": 121.1, "LC-ωPBE-D3(BJ)": 126.9, "CCSD(T)": 136.5, "ωB97M-V in C-PCM": 139.5}, "range_over_the_methods_kJ_per_mol": 18.4, "that_range_as_percent_of_ωB97M-V's_barrier": 15, "by_ωB97M-V_it_runs": "from intermediate 1 to saddle 2", "its_parts_by_ωB97M-V_kJ_per_mol": {"energy_in_a_vacuum": 233.6, "the_continuum": -112.4, "zero_point_energy": -7.1, "thermal_enthalpy": -5.1, "minus_T_times_entropy": 14.8}, "the_same_rise_by_the_structures'_B3LYP-D4_kJ_per_mol": 137.7}, "rates": [{"celsius": 25, "barrier_by_ωB97M-V_kJ_per_mol": 123.8, "log10_of_the_rate_per_second_with_1_mol_per_L_of_etchant": {"ωB97M-V": -8.9, "PBE0-D3(BJ)": -10.3, "r²SCAN-D4": -8.4, "LC-ωPBE-D3(BJ)": -9.4, "CCSD(T)": -11.1, "ωB97M-V in C-PCM": -11.7}, "log10_of_the_dilute_rate_constant_from_the_separate_reactants_by_ωB97M-V_L_per_mol_s": -0.1}, {"celsius": 80, "barrier_by_ωB97M-V_kJ_per_mol": 125.7, "log10_of_the_rate_per_second_with_1_mol_per_L_of_etchant": {"ωB97M-V": -5.7, "PBE0-D3(BJ)": -6.9, "r²SCAN-D4": -5.3, "LC-ωPBE-D3(BJ)": -6.2, "CCSD(T)": -7.6, "ωB97M-V in C-PCM": -8.1}}], "net_reaction": {"about": "That bond's reaction with the neutral reagent, between separate molecules in the continuum with no explicit water, each at 1 mol/L but for water, which is pure. Against eight measured equilibria, ωB97M-V's net reactions are 28 kJ/mol (109%) too favourable for the four in which HF replaces a borate's OH, and 6 (47%) off on average for the rest.", "smiles": "C[Si](F)(F)F + NO >> C + NO[Si](F)(F)F", "free_energy_at_25_C_kJ_per_mol": {"ωB97M-V": -63.3, "PBE0-D3(BJ)": -56.2, "r²SCAN-D4": -69.3, "LC-ωPBE-D3(BJ)": -55.3, "CCSD(T)": -68.0, "ωB97M-V in C-PCM": -70.3}, "energy_without_thermal_terms_by_ωB97M-V_kJ_per_mol": -65.1}, "other_saddles_or_held_points": {"about": "These are the structures' own B3LYP-D4 energies, with no thermal terms, above the reactants' complex. None is on the paths above.", "list": [{"between": ["intermediate 1", "an adduct"], "is_a_saddle": true, "energy_kJ_per_mol": -9.2, "changing_bonds_ang": ["Si–O 1.97", "Si–O 1.90", "O–H 1.16", "O–H 1.17", "O–H 1.26", "O–H 1.25"]}]}, "starts_in_the_search": 8532, "series": ["Si–CH₃, with OH or F on the centre, in which what changes is the number of F groups on the centre", "SiF₃ bound to an organic group, in which what changes is the group that leaves", "SiF₃ bound to a bridging C, in which what changes is the group that leaves", "SiF₃–CH₃ with each etchant"], "structures_ang": {"the separate cluster": ["C -0.373 -0.771 -0.523", "Si 0.302 0.623 0.422", "F 0.434 0.323 1.987", "F 1.766 1.061 -0.048", "F -0.587 1.948 0.321", "H 0.281 -1.651 -0.417", "H -0.444 -0.506 -1.590", "H -1.378 -1.027 -0.152"], "the reactants' complex": ["F -0.655 0.731 1.477", "Si -1.746 1.386 0.508", "F -3.045 1.555 1.427", "F -1.238 2.877 0.236", "C -2.081 0.432 -0.998", "O 1.707 -1.559 0.106", "N 1.164 -1.238 -1.182", "O 2.435 0.584 1.315", "O 1.482 1.470 -1.280", "O -0.251 -2.413 1.555", "H -2.932 0.878 -1.537", "H -2.331 -0.607 -0.735", "H -1.200 0.434 -1.654", "H 1.639 -1.835 -1.868", "H 0.187 -1.556 -1.193", "H 2.132 -0.275 0.827", "H 1.680 0.825 1.871", "H 1.875 1.513 -0.387", "H 1.318 0.478 -1.367", "H 0.533 -2.073 0.991", "H -0.673 -1.608 1.889"], "saddle 1": ["F -0.429 1.176 1.352", "Si -1.558 1.568 0.288", "F -2.855 1.745 1.226", "F -1.261 3.062 -0.199", "C -1.928 0.359 -1.020", "O 1.578 -1.740 0.246", "N 1.290 -1.248 -1.068", "O 2.457 0.195 1.685", "O 1.078 1.455 -1.134", "O -0.644 -2.357 1.413", "H -1.214 0.431 -1.850", "H -2.947 0.542 -1.397", "H -1.888 -0.658 -0.599", "H 1.981 -1.659 -1.705", "H 0.394 -1.656 -1.360", "H 2.103 -0.569 1.093", "H 1.696 0.784 1.787", "H 1.678 1.769 -0.443", "H 1.187 0.444 -1.120", "H 0.231 -2.091 0.955", "H -0.951 -1.550 1.850"], "intermediate 1": ["F -2.720 -0.141 -1.072", "Si -1.192 -0.450 -0.516", "F -0.614 0.167 -2.078", "F -1.925 -0.967 0.981", "C -0.422 -2.121 -0.837", "O 0.935 2.269 -2.562", "N 1.042 2.600 -1.177", "O 1.299 0.291 2.388", "O -0.445 -1.785 3.152", "O -0.402 0.769 0.301", "H -0.263 -2.692 0.088", "H -1.097 -2.711 -1.481", "H 0.535 -2.027 -1.371", "H 0.361 1.470 -2.554", "H 2.044 2.613 -0.964", "H 0.717 3.568 -1.090", "H 2.118 -0.038 1.989", "H -1.047 -1.590 2.405", "H 0.265 -1.119 3.022", "H 0.696 0.466 1.621", "H 0.117 1.429 -0.244"], "saddle 2": ["F -0.138 1.698 -2.164", "Si 0.795 0.634 -1.160", "F 2.143 1.695 -1.473", "F 0.334 1.884 0.223", "C 1.801 -0.352 0.153", "O -0.804 -0.150 -0.766", "N -0.864 -1.572 -0.683", "O -2.640 -0.274 1.358", "O -0.812 1.244 2.226", "O 1.157 -0.422 -2.510", "H 1.184 -0.729 0.987", "H 2.328 -1.219 -0.280", "H 2.571 0.295 0.605", "H -0.087 -1.882 -0.088", "H -0.639 -1.934 -1.615", "H -2.161 -0.566 0.549", "H -1.579 0.595 1.953", "H -0.283 1.507 1.325", "H -0.201 0.753 2.801", "H -2.811 -1.080 1.871", "H 0.706 -0.125 -3.312"], "intermediate 2": ["F 2.145 0.818 2.127", "Si 1.090 0.817 0.751", "F 1.706 2.370 0.235", "F 0.588 -0.840 1.152", "C -0.350 1.618 1.729", "O -0.089 0.764 -0.739", "N 0.316 0.021 -1.849", "O -1.852 -1.794 0.808", "O -1.636 -2.015 -1.908", "O 2.343 0.041 -0.246", "H 0.036 2.393 2.413", "H -0.894 0.883 2.345", "H -1.091 2.106 1.075", "H -0.325 -0.796 -1.986", "H 0.307 0.606 -2.695", "H 1.297 -0.289 -1.651", "H -0.966 -1.386 0.973", "H -1.340 -2.916 -2.108", "H -1.776 -2.000 -0.926", "H -2.492 -1.103 1.038", "H 2.985 0.701 -0.539"], "saddle 3": ["F -0.356 2.201 0.934", "Si 0.515 0.761 1.049", "F 1.992 1.591 0.879", "F 0.653 0.892 2.744", "C 1.828 -1.091 1.107", "O 0.356 0.624 -0.762", "N 0.593 -0.681 -1.189", "O -0.879 -0.271 1.221", "O -2.819 -0.652 -0.654", "O -1.794 1.599 -2.095", "H 2.846 -1.064 0.683", "H 1.496 -2.143 1.178", "H 1.921 -0.763 2.150", "H 1.160 -1.017 -0.109", "H 1.189 -0.669 -2.023", "H -2.144 -0.540 0.061", "H -1.067 -0.496 2.142", "H -0.295 -1.154 -1.399", "H -2.623 0.093 -1.258", "H -0.967 1.320 -1.625", "H -1.605 1.461 -3.035"], "the products' complex": ["F -1.145 2.347 0.261", "Si -1.864 0.881 0.707", "F -2.546 -0.625 1.109", "F -2.488 0.741 -0.807", "C 0.538 -0.145 -2.440", "O -0.363 0.159 1.033", "N 0.903 0.809 0.941", "O 0.274 -2.538 0.874", "O 2.732 -1.171 0.306", "O -2.760 1.678 1.864", "H 1.612 -0.362 -2.532", "H 0.403 0.881 -2.069", "H 0.056 -0.247 -3.423", "H 1.038 1.298 1.832", "H 0.818 1.543 0.232", "H -0.124 -1.645 0.963", "H -3.344 1.097 2.373", "H 2.116 -0.409 0.519", "H 0.083 -0.849 -1.730", "H 1.200 -2.318 0.644", "H 2.860 -1.122 -0.654"]}, "run_times": ["search by a learned potential (OrbMol-v2) plus a model of solvation, 2 runs (13 to 21 atoms): 217 to 1,262 s each on 16 vCPUs (AMD EPYC).", "convergence of saddles, with the descents to their ends, by B3LYP-D4 in C-PCM water, in PySCF, 6 runs (21 atoms): 245 to 722 s each on 8 vCPUs (AMD EPYC, Intel Xeon).", "relaxation of the lowest candidates by B3LYP-D4 in C-PCM water, in PySCF, 4 runs (21 atoms): 249 to 387 s each on 8 vCPUs (AMD EPYC).", "vibrations by B3LYP-D4 in C-PCM water, in PySCF, 7 runs (21 atoms): 327 to 408 s each on 16 vCPUs (AMD EPYC, Intel Xeon).", "search by a learned potential (OrbMol-v2) plus a model of solvation, 4 runs (5 to 8 atoms): 12 to 191 s each on 4 vCPUs (AMD EPYC).", "relaxation of the lowest candidates by B3LYP-D4 in C-PCM water, in PySCF, 5 runs (5 to 13 atoms): 18 to 147 s each on 4 vCPUs (AMD EPYC).", "vibrations by B3LYP-D4 in C-PCM water, in PySCF, 5 runs (5 to 13 atoms): 10 to 181 s each on 4 vCPUs (AMD EPYC).", "def2-TZVPD single points in PySCF, in four functionals in SMD water, and in ωB97M-V also in C-PCM and a vacuum, 12 runs (5 to 21 atoms): 22 to 658 s each on 4 vCPUs (AMD EPYC, Intel Xeon)."]}